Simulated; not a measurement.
{"formula": "Cd7ZnTe8", "space_group": "F-43m", "property": "shifts of the vibrations at Γ with pressure", "method": {"name": "harmonic modes at Γ, from force constants by displacements in r²SCAN+rVV10, in cells with 2% less and more volume, with the shape and atoms relaxed", "program": "The DFT code, with our own scripts for the modes and their slopes", "known_error": "In our tests on 14 insulators without moments, half of 62 measured slopes, all under 10 cm⁻¹ per GPa, were met within 0.4, and nine in ten within 1.1."}, "notes": ["A Grüneisen parameter is −d ln ν/d ln V, and a slope is that times the frequency over the bulk modulus, both at zero pressure and 0 K.", "Under 50 cm⁻¹ neither a Grüneisen parameter nor a slope counts as a value, since a small error in the forces can change them much.", "In our tests, two codes' Grüneisen parameters differed by up to 0.15 for lines above 170 cm⁻¹, and mostly by up to 0.4 for those from 90 to 150, and none under 90 was compared. For a line near 90 cm⁻¹ that pressure softens fast, they were −5.9 and −4.4.", "Polar modes are taken at their transverse frequencies.", "The values leave out spin–orbit coupling.", "The remaining notes are on the crystal's structure and ground state.", "Without spin–orbit coupling, a narrow gap in r²SCAN+rVV10 of a compound of Sb, Te, Hg or Tl can be too wide as well as too narrow.", "With spin–orbit coupling a gap in r²SCAN+rVV10 is usually too narrow, so it needn't be nearer the real one than the gap without."], "caution": "The crystal's structure or ground state is in some doubt; see the notes after the results.", "values": {"highest_mode_slope_cm-1_per_GPa": 7.9, "highest_mode_gruneisen_parameter": 2.2, "least_gruneisen_parameter_of_modes_from_50_cm-1": 0.5, "modes": [{"frequency_cm-1": 27, "symmetry": "T2", "allowed_in": "Raman and infrared", "gruneisen_parameter": null, "slope_cm-1_per_GPa": null, "kinetic_energy_and_motion": "Cd 51%, Te 47%"}, {"frequency_cm-1": 27, "symmetry": "T1", "allowed_in": "neither Raman nor infrared", "gruneisen_parameter": null, "slope_cm-1_per_GPa": null, "kinetic_energy_and_motion": "Cd 53%, Te 47%"}, {"frequency_cm-1": 28, "symmetry": "E", "allowed_in": "Raman", "gruneisen_parameter": null, "slope_cm-1_per_GPa": null, "kinetic_energy_and_motion": "Cd 54%, Te 46%"}, {"frequency_cm-1": 33, "symmetry": "T1", "allowed_in": "neither Raman nor infrared", "gruneisen_parameter": null, "slope_cm-1_per_GPa": null, "kinetic_energy_and_motion": "Cd 60%, Te 40%"}, {"frequency_cm-1": 39, "symmetry": "T2", "allowed_in": "Raman and infrared", "gruneisen_parameter": null, "slope_cm-1_per_GPa": null, "kinetic_energy_and_motion": "Te 45%, Cd 37%, Zn 18%"}, {"frequency_cm-1": 107, "symmetry": "A1", "allowed_in": "Raman", "gruneisen_parameter": 0.5, "slope_cm-1_per_GPa": 1.3, "kinetic_energy_and_motion": "Cd 65%, Te 35%"}, {"frequency_cm-1": 112, "symmetry": "T2", "allowed_in": "Raman and infrared", "gruneisen_parameter": 0.6, "slope_cm-1_per_GPa": 1.6, "kinetic_energy_and_motion": "Cd 50%, Te 45%"}, {"frequency_cm-1": 131, "symmetry": "A1", "allowed_in": "Raman", "gruneisen_parameter": 1.5, "slope_cm-1_per_GPa": 4.6, "kinetic_energy_and_motion": "Te 99%"}, {"frequency_cm-1": 131, "symmetry": "E", "allowed_in": "Raman", "gruneisen_parameter": 1.4, "slope_cm-1_per_GPa": 4.3, "kinetic_energy_and_motion": "Te 97%"}, {"frequency_cm-1": 134, "symmetry": "T2", "allowed_in": "Raman and infrared", "gruneisen_parameter": 1.3, "slope_cm-1_per_GPa": 4.0, "kinetic_energy_and_motion": "Cd 87%; stretches Cd–Te"}, {"frequency_cm-1": 142, "symmetry": "T2", "allowed_in": "Raman and infrared", "gruneisen_parameter": 1.8, "slope_cm-1_per_GPa": 5.9, "kinetic_energy_and_motion": "Te 52%, Cd 48%; stretches Cd–Te"}, {"frequency_cm-1": 145, "symmetry": "E", "allowed_in": "Raman", "gruneisen_parameter": 1.8, "slope_cm-1_per_GPa": 6.1, "kinetic_energy_and_motion": "Te 57%, Cd 43%; stretches Cd–Te"}, {"frequency_cm-1": 146, "symmetry": "T1", "allowed_in": "neither Raman nor infrared", "gruneisen_parameter": 2.0, "slope_cm-1_per_GPa": 6.7, "kinetic_energy_and_motion": "Te 54%, Cd 46%; stretches Cd–Te"}, {"frequency_cm-1": 147, "symmetry": "A1", "allowed_in": "Raman", "gruneisen_parameter": 1.7, "slope_cm-1_per_GPa": 5.8, "kinetic_energy_and_motion": "Te 66%, Cd 34%; stretches Cd–Te"}, {"frequency_cm-1": 149, "symmetry": "T2", "allowed_in": "Raman and infrared", "gruneisen_parameter": 1.8, "slope_cm-1_per_GPa": 6.0, "kinetic_energy_and_motion": "Te 56%, Cd 44%; stretches Cd–Te"}, {"frequency_cm-1": 152, "symmetry": "T1", "allowed_in": "neither Raman nor infrared", "gruneisen_parameter": 1.9, "slope_cm-1_per_GPa": 6.6, "kinetic_energy_and_motion": "Te 59%, Cd 41%; stretches Cd–Te"}, {"frequency_cm-1": 153, "symmetry": "T2", "allowed_in": "Raman and infrared", "gruneisen_parameter": 1.9, "slope_cm-1_per_GPa": 6.5, "kinetic_energy_and_motion": "Te 60%, Cd 39%; stretches Cd–Te"}, {"frequency_cm-1": 158, "symmetry": "T2", "allowed_in": "Raman and infrared", "gruneisen_parameter": 2.2, "slope_cm-1_per_GPa": 7.9, "kinetic_energy_and_motion": "Zn 68%, Te 31%; stretches Zn–Te"}], "bulk_modulus_GPa": 44}, "structure": {"cell": {"a": 12.924}, "sites": [["Cd", "4a", 0, 0, 0], ["Cd", "24g", 0.0015, 0.25, 0.25], ["Zn", "4b", 0.5, 0.5, 0.5], ["Te", "16e", 0.3804, 0.3804, 0.3804], ["Te", "16e", 0.8749, 0.8749, 0.8749]], "relaxed_in": "r²SCAN+rVV10", "starting_structure": "an ordered model of a disordered alloy, made by putting other elements into a structure from the Materials Project or the Crystallography Open Database and relaxing it with the learned potential PET-OMat"}, "ground_state": {"method": "r²SCAN+rVV10", "program": "dft", "energy_above_hull_meV_per_atom": 7, "magnetic_order": "none"}, "notes_on_the_results": {"notes": ["A separate calculation of its harmonic spectrum, by frozen waves, found no imaginary mode at its own wavevectors.", "The remaining notes are on the crystal's structure and ground state.", "The ground state's band edges weren't searched for again with spin–orbit coupling, so its gap with that may be too wide."]}, "run_times": {"this_property": ["r²SCAN+rVV10 relaxation in a fixed cell, 3 runs (16 atoms, 4×4×4 k-mesh): from 14 s (2 steps) to 18 s (3 steps) on 16 vCPUs (AMD EPYC), summing to 49 s.", "r²SCAN+rVV10 finite-difference Γ-point phonons with their ground state, 4 runs (16 atoms): from 2.3 min (4×4×4 k-mesh) to 6.2 min (6×6×6 k-mesh) on 16 vCPUs (AMD EPYC), summing to 20 min.", "Together these used 5.5 vCPU-hours."]}}